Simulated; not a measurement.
{"property": "hyperfine couplings of a paramagnetic defect, as ESR and ENDOR would see them", "host": "silicon", "formula": "Si", "defect": "an interstitial Sc", "symbol": "Sc_i", "charge": 0, "spin_S": "3/2", "method": "Every coupling is calculated by DFT, and not measured, in the plane-wave PAW program VASP 6.6.1 (a patched build), with the tensors as in Szász, Hornos, Marsman and Gali (Phys. Rev. B 88, 075202). Each is under its method's name: the screened hybrid HSE06; DD-PBE0, an unscreened hybrid with a share of 1/ε∞ = 0.089 of exact exchange (with ε∞ from HSE06 in our DFT code); the meta-GGA r²SCAN; or the GGA PBEsol. With less exact exchange a trapped carrier tends to spread further. The cell has 216 sites, on r²SCAN's lattice from our DFT code, with the Γ point alone, a cutoff of 400 eV and the PAW files Sc_sv and Si_GW. The starting structure and the spin came from an earlier search over sites, shapes and spins, in r²SCAN and HSE06 in our DFT code. HSE06 relaxed it at that spin, aiming at forces under 0.05 eV/Å. Each method was then made self-consistent at that one structure and spin, from HSE06's orbitals. To show the one k-point's error, which is probably smaller in the hybrids, PBEsol was also run on a 2×2×2 Monkhorst–Pack mesh. The contact term includes VASP's perturbative term for the core's polarisation at Sc, which VASP finds with a GGA's potential in every method. It leaves out the frozen core's polarisation at Si. No zero-field splitting is given, since this method can't give one for spins on heavier atoms or on separate anions. The calculation is scalar-relativistic, with no spin–orbit coupling, and so has no g shift and no orbital term. It has no vibrations either. Nuclear spins, moments and abundances are from EasySpin's table, after Stone (IAEA INDC(NDS)-0658 and 0650).", "lab_check": "Couplings of a host's own d metal, or of a guest like it, with spin in its d shell are hardly checked, and may be as poor as those of other transition metals. For transition-metal guests' own nuclei, the method missed its check against 28 measured couplings: HSE06's median error in a coupling's size was 39%, with 8 within 30%. DD-PBE0's was 39%, r²SCAN's 51% and PBEsol's 48%. Even the 16 d³ and d⁵ ions of V to Fe, which have little orbital moment, were all too small in size in HSE06, by 30 to 57%. The 5 d⁷ and d⁸ ions of Co, Ni and Cu, whose orbital term is left out, were all too large, by 15 to 216%. For nuclei other than transition-metal guests' own, the method passed its check against 73 measured couplings of 45 centres: HSE06's median error in a coupling's size was 7%, with 65 within 30%. DD-PBE0's was 7%, r²SCAN's 10% and PBEsol's 19%. HSE06's median error in 16 measured quadrupole couplings' sizes was 8%, and 58 of 71 centres had the point group of their source's model. Signs weren't checked, and many of the measured values were read from abstracts or from others' tables. Another 8 measured centres have no finished calculation.", "known_error": "In tests in HSE06 on a few centres, the largest coupling of the atom with the most spin changed by up to 7% in a cell twice as large (5 centres, in SiC, AlN, Si₃N₄ and HfO₂), by up to 3% with a higher cutoff and finer grids (9 centres), and by under 1% when relaxed further (10). In the first two of those tests, weaker couplings changed by up to 11% and 6%. All of those were at the Γ point. For five more centres in smaller cells of InGaZnO₄, In₂O₃ and ZnO, three of them at a mean-value point, the higher cutoff and finer grids changed none by over 4%. In narrower gaps the spin reaches further, and the errors are larger: for Se⁺ in Si, in PBEsol, 512 sites on a mesh changed the nearest Si's coupling by about 20%, and a weaker one by over a factor of two. Each PAW file was tested on a few small radicals or free ions, against all-electron X2C in PySCF in the same functional, with the coupling's operator by our own code. Each isotope below has VASP's error in a for the worst test with s-like spin, and for the worst with pure p or d spin, whose a comes from polarisation alone, where there was such a test. Those errors are percentages of the all-electron HSE06 value, and a positive one lies on the side away from zero. With p or d spin, much of r²SCAN's and PBEsol's difference from HSE06 in a is this error in the core's treatment, so b and the atoms' spins compare the functionals more fairly. The field gradients weren't tested in that way. Quadrupole couplings of B, Zn, Ga, Ge and In may be somewhat off. Searching 47 defects again, with three times the random moves, found a state that was over 0.1 eV lower at 5 of their 154 stable charges (3%), all in oxides.", "definitions": "Couplings are for H = S·A·I, with the state's whole spin S, and include the sign of the isotope's magnetic moment. The isotropic part a is the contact term. The axial part b is half of the dipolar principal value of largest size, so an axial tensor has a + 2b along its axis and a − b across it. At g = 2, 28.0 MHz splits a line by 1 mT. Vzz is the electric field gradient's principal value of largest size, and η is |Vxx − Vyy|/|Vzz|. In the methods other than HSE06, b and Vzz are from the principal values whose axes lie nearest to HSE06's. An atom's spin is the net spin, in electrons, of all the space that is nearer to it than to any other atom, so a vacancy's is shared among its neighbours. The parts by angular momentum are those within its PAW sphere, which misses much of a diffuse orbital and can take in some of a neighbour's. Places are in Å from the defect's middle. They and the axes are in the Cartesian frame of the primitive cell below. A small v is a vacancy.", "notes": ["Another state, with S = 1/2, was relaxed too, and in HSE06 lies 0.08 eV above this one, which is too close to tell which is the ground state.", "In PBEsol the largest coupling of the atom with the most spin differs between the one k-point and the mesh by 27% of the larger, so the other methods' values may be rough too.", "Spin lies in the d shell of Sc. Except in high-spin d⁵ and octahedral d³, the missing orbital term can change its couplings by up to a factor of three, or even their sign."], "structure_in_HSE06": {"in_words": "One Sc lies between the sites, with 10 Si at 2.50 to 2.79 Å.", "atoms_as_element_x_y_z_spin": ["Sc 0.00 0.00 0.00 0.67", "Si -1.44 -1.44 1.44 0.06", "Si 1.44 -1.45 -1.44 0.06", "Si -1.45 1.44 -1.44 0.06", "Si 1.44 1.44 1.45 0.06", "Si 2.78 -0.01 0.01 0.12", "Si -0.01 -0.01 -2.78 0.12", "Si -0.01 2.79 0.01 0.12", "Si 0.00 -2.79 0.00 0.12", "Si 0.00 0.00 2.79 0.12", "Si -2.79 0.00 0.00 0.12"]}, "spin_on_all_atoms_by_element": {"HSE06": {"Sc": 0.67, "Si": 2.33}, "DD-PBE0": {"Sc": 0.59, "Si": 2.41}, "r²SCAN": {"Sc": 0.62, "Si": 2.38}, "PBEsol": {"Sc": 0.47, "Si": 2.53}, "PBEsol on the mesh": {"Sc": 0.54, "Si": 2.46}}, "isotopes": {"⁴⁵Sc": {"I": "7/2", "γ/2π_MHz/T": 10.359, "Q_barn": -0.22, "natural_abundance_percent": 100.0, "tests_on_radicals": {"with pure d spin": {"all_electron_a_in_HSE06_MHz": -230, "VASP's_error_percent": {"HSE06": 3, "r²SCAN": -24, "PBEsol": 4}}, "with s-like spin": {"all_electron_a_in_HSE06_MHz": 1569, "VASP's_error_percent": {"HSE06": -4, "r²SCAN": 1, "PBEsol": -4}}, "VASP's_error_in_b_in_HSE06_percent": 13}}, "²⁹Si": {"I": "1/2", "γ/2π_MHz/T": -8.465, "natural_abundance_percent": 4.6832, "tests_on_radicals": {"with s-like spin": {"all_electron_a_in_HSE06_MHz": -416, "VASP's_error_percent": {"HSE06": 1, "r²SCAN": -5, "PBEsol": 2}}, "with pure p spin": {"all_electron_a_in_HSE06_MHz": -145, "VASP's_error_percent": {"HSE06": 3, "r²SCAN": -15, "PBEsol": 8}}, "VASP's_error_in_b_in_HSE06_percent": -1}}}, "about_the_shells": "No symmetry was imposed on the runs. The approximate point group has those of the crystal's operations that keep the nearby atoms within 0.07 Å (0.2 Å in a flexible network, if its bonds match), and the main spins and their couplings within 15%, in HSE06 or on a mesh if one was run. Spins and tensors are averaged over it, since the supercell and its k-point often have less symmetry than the defect. Where they split like nuclei by more than that, the group found is too low. A shell is the nuclei of one element that lie about as far from the defect's middle and whose principal values match within about 5% of the largest, by symmetry or by chance. Its values are their mean, and its place, neighbours and axis are those of one of them. Only the defect's own atoms, those with the most spin and the most strongly coupled are given, and none that lies nearly as close to the defect's image in the next cell. The values are for one frozen structure, whose spin can be gathered on fewer atoms than ESR finds. A real centre that hops or tunnels between like distortions shows their average, and one on another of the host's sites may differ.", "approximate_point_group": "Td", "shells": [{"nucleus": "⁴⁵Sc", "count": 1, "role": "the defect's own and the one with the most spin in HSE06", "place_Å": "0.00 0.00 0.00", "neighbours": "10 Si at 2.50 to 2.79 Å", "spin_on_each_atom": {"HSE06": 0.67, "DD-PBE0": 0.591, "r²SCAN": 0.624, "PBEsol": 0.469, "PBEsol on the mesh": 0.543}, "spin_in_its_sphere_in_HSE06": {"s": 0.009, "p": 0.013, "d": 0.564}, "core's_part_of_a_in_HSE06_MHz": -29.0, "axial_b_MHz": {"HSE06": 0.0, "DD-PBE0": 0.0, "r²SCAN": 0.0, "PBEsol": 0.0, "PBEsol on the mesh": 0.0}, "principal_values_in_HSE06_MHz": [-13.0, -13.0, -13.0], "quadrupole_coupling_eQVzz/h_MHz": {"HSE06": 0.0, "DD-PBE0": 0.0, "r²SCAN": 0.0, "PBEsol": 0.0, "PBEsol on the mesh": 0.0}}, {"nucleus": "²⁹Si", "count": 4, "place_Å": "-1.45 1.44 -1.44", "from_the_nearest_atom_with_the_most_spin_Å": 2.51, "neighbours": "4 Si at 2.32 to 2.45 Å and 1 Sc at 2.51 Å", "spin_on_each_atom": {"HSE06": 0.061, "DD-PBE0": 0.059, "r²SCAN": 0.054, "PBEsol": 0.057, "PBEsol on the mesh": 0.068}, "spin_in_its_sphere_in_HSE06": {"s": 0.006, "p": -0.005, "d": 0.012}, "isotropic_a_MHz": {"HSE06": -19.5, "DD-PBE0": -19.5, "r²SCAN": -15.1, "PBEsol": -20.3, "PBEsol on the mesh": -18.4}, "axial_b_MHz": {"HSE06": -1.29, "DD-PBE0": -0.95, "r²SCAN": -1.4, "PBEsol": -0.53, "PBEsol on the mesh": -0.6}, "principal_values_in_HSE06_MHz": [-22.1, -18.2, -18.2], "axis_of_b_in_HSE06": "0.58 -0.58 0.58"}, {"nucleus": "²⁹Si", "count": 12, "place_Å": "-1.37 -4.10 -1.37", "from_the_nearest_atom_with_the_most_spin_Å": 4.54, "neighbours": "4 Si at 2.34 to 2.35 Å", "spin_on_each_atom": {"HSE06": 0.017, "DD-PBE0": 0.018, "r²SCAN": 0.016, "PBEsol": 0.018, "PBEsol on the mesh": 0.019}, "spin_in_its_sphere_in_HSE06": {"s": 0.002, "p": -0.002, "d": 0.002}, "isotropic_a_MHz": {"HSE06": -8.04, "DD-PBE0": -8.49, "r²SCAN": -7.49, "PBEsol": -9.22, "PBEsol on the mesh": -7.37}, "axial_b_MHz": {"HSE06": -0.05, "DD-PBE0": -0.05, "r²SCAN": -0.05, "PBEsol": -0.06, "PBEsol on the mesh": -0.08}, "principal_values_in_HSE06_MHz": [-8.13, -8.01, -7.98]}, {"nucleus": "²⁹Si", "count": 4, "place_Å": "-2.78 2.78 -2.78", "from_the_nearest_atom_with_the_most_spin_Å": 4.82, "neighbours": "4 Si at 2.32 to 2.35 Å", "spin_on_each_atom": {"HSE06": 0.01, "DD-PBE0": 0.013, "r²SCAN": 0.009, "PBEsol": 0.016, "PBEsol on the mesh": 0.017}, "spin_in_its_sphere_in_HSE06": {"s": 0.002, "p": -0.004, "d": 0.002}, "isotropic_a_MHz": {"HSE06": -6.75, "DD-PBE0": -6.7, "r²SCAN": -6.61, "PBEsol": -5.98, "PBEsol on the mesh": -5.58}, "axial_b_MHz": {"HSE06": 0.21, "DD-PBE0": 0.14, "r²SCAN": 0.21, "PBEsol": 0.05, "PBEsol on the mesh": 0.11}, "principal_values_in_HSE06_MHz": [-6.97, -6.97, -6.33], "axis_of_b_in_HSE06": "0.58 -0.58 0.58"}, {"nucleus": "²⁹Si", "count": 12, "place_Å": "-4.10 4.10 -1.34", "from_the_nearest_atom_with_the_most_spin_Å": 5.96, "neighbours": "4 Si at 2.35 to 2.36 Å", "spin_on_each_atom": {"HSE06": 0.008, "DD-PBE0": 0.009, "r²SCAN": 0.009, "PBEsol": 0.011, "PBEsol on the mesh": 0.01}, "spin_in_its_sphere_in_HSE06": {"s": 0.002, "p": 0.001}, "isotropic_a_MHz": {"HSE06": -5.65, "DD-PBE0": -5.95, "r²SCAN": -5.78, "PBEsol": -6.64, "PBEsol on the mesh": -6.41}, "axial_b_MHz": {"HSE06": -0.17, "DD-PBE0": -0.19, "r²SCAN": -0.21, "PBEsol": -0.21, "PBEsol on the mesh": -0.11}, "principal_values_in_HSE06_MHz": [-6.0, -5.5, -5.44], "axis_of_b_in_HSE06": "0.71 -0.71 -0.07"}, {"nucleus": "²⁹Si", "count": 24, "place_Å": "-1.36 4.09 6.81", "from_the_nearest_atom_with_the_most_spin_Å": 8.06, "neighbours": "4 Si at 2.35 to 2.36 Å", "spin_on_each_atom": {"HSE06": 0.006, "DD-PBE0": 0.007, "r²SCAN": 0.007, "PBEsol": 0.008, "PBEsol on the mesh": 0.008}, "spin_in_its_sphere_in_HSE06": {"s": 0.001}, "isotropic_a_MHz": {"HSE06": -3.93, "DD-PBE0": -4.15, "r²SCAN": -4.05, "PBEsol": -4.63, "PBEsol on the mesh": -2.8}, "axial_b_MHz": {"HSE06": -0.07, "DD-PBE0": -0.06, "r²SCAN": -0.07, "PBEsol": -0.06, "PBEsol on the mesh": -0.08}, "principal_values_in_HSE06_MHz": [-4.06, -3.89, -3.82], "axis_of_b_in_HSE06": "0.78 -0.62 -0.09"}, {"nucleus": "²⁹Si", "count": 6, "place_Å": "-0.01 2.79 0.01", "from_the_nearest_atom_with_the_most_spin_Å": 2.79, "neighbours": "4 Si at 2.34 to 2.45 Å and 1 Sc at 2.79 Å", "spin_on_each_atom": {"HSE06": 0.124, "DD-PBE0": 0.117, "r²SCAN": 0.122, "PBEsol": 0.103, "PBEsol on the mesh": 0.104}, "spin_in_its_sphere_in_HSE06": {"p": 0.026, "d": 0.005}, "isotropic_a_MHz": {"HSE06": 1.26, "DD-PBE0": 1.47, "r²SCAN": -0.32, "PBEsol": 0.64, "PBEsol on the mesh": -0.88}, "axial_b_MHz": {"HSE06": -2.53, "DD-PBE0": -2.37, "r²SCAN": -2.65, "PBEsol": -2.05, "PBEsol on the mesh": -1.98}, "principal_values_in_HSE06_MHz": [3.88, -3.8, 3.71], "axis_of_b_in_HSE06": "0.71 0.00 0.71"}, {"nucleus": "²⁹Si", "count": 12, "place_Å": "-1.36 6.81 -6.81", "from_the_nearest_atom_with_the_most_spin_Å": 9.73, "neighbours": "4 Si at 2.35 Å", "spin_on_each_atom": {"HSE06": 0.003, "DD-PBE0": 0.004, "r²SCAN": 0.003, "PBEsol": 0.004, "PBEsol on the mesh": 0.006}, "spin_in_its_sphere_in_HSE06": {"s": 0.001}, "isotropic_a_MHz": {"HSE06": -3.38, "DD-PBE0": -3.61, "r²SCAN": -3.48, "PBEsol": -3.94, "PBEsol on the mesh": -1.66}, "axial_b_MHz": {"HSE06": -0.05, "DD-PBE0": -0.04, "r²SCAN": -0.06, "PBEsol": -0.03, "PBEsol on the mesh": -0.04}, "principal_values_in_HSE06_MHz": [-3.48, -3.38, -3.29]}], "agreement_between_methods": {"about": "Each is against HSE06. The overlap is 1 − Σ|s − s′|/Σ(|s| + |s′|) over all atoms, and is 1 where their spins are the same. The counts and the mean are over the shells above that have a principal value of 5 MHz or more in HSE06, and the mean is of the changes' sizes, in the principal value whose axis lies nearest to that of HSE06's largest.", "DD-PBE0": {"overlap_of_the_atoms'_spins": 0.96, "shells_with_the_same_sign_of_a": "5 of 5", "same_strongest_shell": true, "mean_change_in_the_largest_principal_value_percent": 8}, "r²SCAN": {"overlap_of_the_atoms'_spins": 0.96, "shells_with_the_same_sign_of_a": "4 of 5", "same_strongest_shell": true, "mean_change_in_the_largest_principal_value_percent": 40}, "PBEsol": {"overlap_of_the_atoms'_spins": 0.89, "shells_with_the_same_sign_of_a": "5 of 5", "same_strongest_shell": true, "mean_change_in_the_largest_principal_value_percent": 17}}, "host_crystal": {"space_group": "Fd-3m", "primitive_cell_Å": ["0.0000 2.7221 -2.7221", "-2.7221 -2.7221 0.0000", "0.0000 2.7221 2.7221"], "supercell_matrix": [[-3, -6, -3], [-3, 0, 3], [-3, 0, -3]], "nearest_image_Å": 16.3}, "run_times": ["a rough start in PBEsol or PBEsol+U, an HSE06 relaxation, and the couplings in HSE06 and then in the three other methods, and in PBEsol on a mesh, in VASP (217 atoms): 3,964 s on 32 vCPUs (Intel Xeon).", "a rough start in PBEsol or PBEsol+U and an HSE06 relaxation of the other state, in VASP (217 atoms): 3,911 s on 32 vCPUs (AMD EPYC)."]}